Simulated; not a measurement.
{"formula": "BiPtS", "space_group": "P2_13", "property": "orbital make-up of the electronic states", "method": {"name": "r²SCAN, with Löwdin's projections of the states", "program": "our DFT code", "known_error": "In our tests on 61 crystals, our DFT code and VASP agreed within 0.05 eV on a centre and 1 point on a share nine times in ten, but another choice of orbitals often changes a share by 10 to 60% of itself, and typically moves a centre by 0.1 eV, or by 0.3 for an early metal's d and 0.7 for a metal's p."}, "notes": ["Our DFT code projects the states on free atoms' orbitals, made orthogonal by Löwdin's method, and our own script averages over energy, so counts and shares are approximate.", "A shell's centre is the mean energy of the middle 80% of its filled states, over all its element's atoms, and its marks are the means around their 10% and 90% points. Its count includes its share of the bonds, so a formally empty shell has one too.", "Energies are from the Fermi level, and states are counted down to −12 eV, or −17 for Bi 6s, Bi 6p and S 3p. A shell may have gaps between its marks, so its centre is a mean and needn't be a level. Weight in a distant band can pull a mark far out, and the centre too.", "Densities of states are of both spins, and are converged to about 5%, except beside narrow peaks and in dips. Those at the Fermi level are averaged over about 0.1 eV, so beside a steep edge they take in its tail.", "The rest of the states lies in shells that aren't named, such as most elements' outer s, or in no orbital, as between the atoms. Most metals' empty p shells aren't projected on, so their neighbours' counts and shares take in part of that weight.", "These states are calculated without spin–orbit coupling, which would split Bi 6p and Pt 5d."], "values": {"filled_shells": {"Bi 6s": {"electrons_per_atom": 1.9, "centre_eV": -11.28, "lower_mark_eV": -13.3, "upper_mark_eV": -5.5}, "Bi 6p": {"electrons_per_atom": 2.8, "centre_eV": -4.07, "lower_mark_eV": null, "upper_mark_eV": -1.5}, "Pt 5d": {"electrons_per_atom": 8.9, "centre_eV": -3.65, "lower_mark_eV": -5.8, "upper_mark_eV": -1.8}, "S 3p": {"electrons_per_atom": 4.6, "centre_eV": -4.39, "lower_mark_eV": -6.5, "upper_mark_eV": -1.4}}, "states_at_the_fermi_level_per_eV_per_atom": 0.47, "mean_states_per_eV_per_atom_in_ranges_from_the_fermi_level": {"−1.5 to 0 eV": 0.29, "−0.3 to 0 eV": 0.59, "0 to 0.3 eV": 0.27, "0 to 1.5 eV": 0.34}, "shares_at_the_fermi_level_percent": {"Pt 5d": 42, "S 3p": 32, "Bi 6p": 12, "Bi 6s": 7, "the rest": 6}, "states_at_the_fermi_level_per_eV_per_atom_of_its_element": {"Bi 6s": 0.1, "Bi 6p": 0.17, "Pt 5d": 0.6, "S 3p": 0.45}}, "structure": {"cell": {"a": 6.353}, "sites": [["Bi", "4a", 0.3722, 0.3722, 0.3722], ["Pt", "4a", 0.0184, 0.0184, 0.0184], ["S", "4a", 0.6146, 0.6146, 0.6146]], "relaxed_in": "r²SCAN", "starting_structure": "a calculated one, made by putting other elements into a structure from the Materials Project or the Crystallography Open Database and relaxing it with the learned potential PET-OMat"}, "ground_state": {"method": "r²SCAN", "program": "our DFT code", "energy_above_hull_meV_per_atom": 57, "magnetic_order": "none"}, "notes_on_the_results": {"notes": ["Part of Bi 6p lies far down, among the s bands, which pull its lower mark down to −8.1 eV, so that isn't given as a value.", "Within 1.5 eV of the Fermi level the density of states, per eV and atom and averaged over about 0.1 eV, is highest (0.63) at +1.20 eV. Unaveraged, it is under 0.002, as in a gap or a very light band, from about −1.16 to −0.96 eV."]}, "run_times": {"this_property": ["Our DFT code, r²SCAN single point with density of states (12 atoms, 6×6×6 k-mesh, 11×11×11 k-mesh for the density of states): 24 s on 16 vCPUs (AMD EPYC)."]}}